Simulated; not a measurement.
{"formula": "NiScS2", "space_group": "P3m1", "property": "band gap", "method": {"name": "HSE06, without phonons or spin–orbit coupling", "program": "The DFT code, with its own PAW data", "known_error": "In our tests on 44 magnetic insulators of 3d metals, HSE06 missed the measured gap, mostly an edge of absorption, by 0.7 eV on average, and was usually too wide."}, "notes": ["HSE06 can open a false gap in a magnetic chalcogenide, pnictide or intermetallic compound of V, Cr, Fe, Co or Ni that is really a metal, or make a real gap far too wide: in one of our tests three times the measured one.", "The remaining notes are on the crystal's structure and ground state.", "Without a U, r²SCAN can turn an insulating sulfide or selenide with moments into a metal, as r²SCAN did GaV₄S₈ in our tests, though most such metals had no gap in HSE06 either.", "r²SCAN can give a metal moments that are too large, or that the real one lacks, and can choose the wrong order."], "values": {"band_gap_eV": 0.73, "gap_type": null, "least_direct_gap_eV": null, "sizes_of_the_largest_moments_within_atomic_spheres_μB": {"Ni": 0.95}}, "structure": {"cell": {"a": 3.689, "c": 5.828}, "sites": [["Ni", "1a", 0, 0, 0], ["Sc", "1b", "1/3", "2/3", 0.3758], ["S", "1a", 0, 0, 0.612], ["S", "1c", "2/3", "1/3", 0.1003]], "relaxed_in": "r²SCAN", "starting_structure": "a calculated one from the Alexandria database"}, "ground_state": {"method": "r²SCAN", "program": "dft", "energy_above_hull_meV_per_atom": 80, "band_gap_eV": 0.0, "magnetic_order": "ferromagnetic"}, "notes_on_the_results": {"notes": ["By itself the majority spin has a gap of 1.32 eV, and the minority spin one of 0.73.", "The band edges were sought over the whole zone, but the least direct gap wasn't.", "HSE06's state is the lowest that the DFT code found in a search among other orbitals, spin states and valences, in the ground state's cell and magnetic order.", "It lies 15 meV per atom below the state that HSE06 reaches without a search, which has no gap.", "Its electrons have less symmetry than the structure, which wasn't relaxed in that state.", "A distortion would probably widen the gap.", "The search can miss a lower state, and doesn't try orders of the charges or orbitals that need a larger cell.", "The gap is from a k-mesh of 288 points, and changes by under 1% on one of 768.", "The structure was relaxed as a metal's, since r²SCAN leaves it no gap."]}, "run_times": {"this_property": ["HSE06 single point (4 atoms, 288 k-points, spin-polarised): 12 s on 16 vCPUs (Intel Xeon).", "HSE06 search for a lower state of the electrons (4 atoms, 288 k-points, spin-polarised): 4.0 min on 16 vCPUs (Intel Xeon).", "HSE06 single point with a search for the band edges (4 atoms, 288 k-points, spin-polarised): 12 s on 16 vCPUs (Intel Xeon).", "HSE06 single point with a search for the band edges, on a denser k-mesh (4 atoms, 768 k-points, spin-polarised): 44 s on 16 vCPUs (Intel Xeon).", "Together these used 81 vCPU-minutes."]}}